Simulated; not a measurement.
{"formula": "WNi6Ir", "space_group": "Fmmm", "property": "plasma frequency and Fermi velocity", "method": {"name": "r²SCAN", "program": "The DFT code and BoltzTraP2 26.3.1", "known_error": "In our tests on 28 metals, its plasma frequencies missed the measured ones by 13% in the median and were mostly too high, most of all in the magnets Fe and FeSn, at 1.7 and 2.6 times the measured."}, "notes": ["BoltzTraP2 interpolated the bands from 2552 irreducible k-points. The sums over the Fermi surface are at 300 K, without spin–orbit coupling. The plasma frequency is Drude's, unscreened. All electrons are taken to have one mean free path λ, which isn't calculated. Correlations that make electrons heavier are left out."], "values": {"plasma_frequency_eV": 3.12, "rms_fermi_velocity_1e5_m_per_s": 2.18, "resistivity_times_mean_free_path_1e-16_ohm_m2": 12.3, "lowest_plasma_frequency_eV": 2.77, "highest_plasma_frequency_eV": 3.38, "resistivity_times_mean_free_path_along_best_axis_1e-16_ohm_m2": 10.4, "resistivity_times_mean_free_path_along_worst_axis_1e-16_ohm_m2": 16.3}, "structure": {"cell": {"a": 5.155, "b": 7.143, "c": 10.071}, "sites": [["W", "4a", 0, 0, 0], ["Ni", "8i", 0, 0, 0.2487], ["Ni", "16j", 0.25, 0.25, 0.128], ["Ir", "4b", 0, 0, 0.5]], "relaxed_in": "r²SCAN", "starting_structure": "a calculated one from the Alexandria database"}, "ground_state": {"method": "r²SCAN", "program": "dft", "energy_above_hull_meV_per_atom": 106, "magnetic_order": "none"}, "notes_on_the_results": {"notes": ["The plasma frequency is 3.38 eV along c, 3.19 along a and 2.77 along b, with a root mean square of 3.12. On their own k-mesh, these sums have 0.91 states per eV and atom at the Fermi level.", "The resistivity times λ is 10.4 × 10⁻¹⁶ Ω m² along c, 11.6 along a and 16.3 along b, with a harmonic mean of 12.3."]}, "run_times": {"this_property": ["r²SCAN single point with band energies (8 atoms, 480 k-points, bands at 175 k-points): 37 s on 4 vCPUs (Intel Xeon).", "r²SCAN single point with band energies, 8 runs (8 atoms, 480 k-points): from 9 s (bands at 320 k-points) to 29 s (bands at 968 k-points) on 16 vCPUs, summing to 2.5 min.", "BoltzTraP2, band interpolation and Boltzmann transport, 4 runs (8 atoms): from 5 s (9 bands, 175 irreducible k-points) to 35 s (10 bands, 2,552 irreducible k-points) on 4 vCPUs (Intel Xeon), summing to 53 s.", "Together these used 46 vCPU-minutes."]}}